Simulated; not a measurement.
{"step": "C2H5* → CH3CH* + H*", "face": "Ti₅Si₃(0001)", "about": "Part of a network of reactions for the thermal atomic layer deposition of Ti5Si3 on itself. The slab was cut from the crystal at rev-vdW-DF2's lattice (a = 7.444, c = 5.105 Å), and is 7.7 Å thick, with its lowest 53% of atoms held and Si and Ti outermost. In rev-vdW-DF2 it had the lowest surface energy of 13 endings of 3 low-index faces that aren't polar, each in its smallest cell, at chemical potentials midway between those of the film's equilibria with its two neighbouring solids. It's a magnet in rev-vdW-DF2, with up to 0.3 μB on an atom, and the learned potentials that proposed its structures take no spin. In rev-vdW-DF2's tests of this slab with Cl, CO and an adatom, a finer k-mesh than the energies' moved an energy of adsorption by up to 0.005 eV (0.2%), and more held layers by 0.08 eV (3.8%), where the percentages are of those energies' mean size. The moments lie in the slab's held underside, and the calculated crystal has none. They vary by a few μB a cell with the method and the k-mesh, at little cost in energy. r²SCAN+rVV10 would make the clean slab a stronger magnet, and 10 meV an atom lower than without spin, but that state isn't used.", "method": "Plane-wave PAW DFT in our DFT code. rev-vdW-DF2 made the structures and vibrations, from starts that learned potentials proposed, and r²SCAN+rVV10, optB88-vdW and RPBE are single points on those structures. optB88-vdW is close kin to rev-vdW-DF2, so their agreement shows little, and RPBE has no dispersion, so it binds large fragments too weakly. A star marks what is adsorbed. Each fragment is alone in its cell on a clean face, where a film that grows is crowded and rough. Energies are electronic, with no zero-point energy unless they say so. The slab is Ti54Si36, with its lowest 48 atoms held, in a cell of 1.44 nm² by 25 Å, with a dipole correction. Its k-mesh is 2×2 shifted for structures and 3×3 shifted for energies, which are extrapolated from a Gaussian smearing of 0.2 eV. Each energy had a search for lower electronic states. rev-vdW-DF2's also tested for a magnet, and the other methods have spin only where it found one. Wavenumbers are with the slab held still, so by the reduced mass the stretch of a bond to one of its atoms is too low, by up to about half where that atom is much the lighter. Reactants and products are each at their lowest found, and apart, from runs that aren't among those timed here. Atoms count as bonded within 1.22 times the sum of their covalent radii plus 0.1 Å, and hollows of different stacking aren't told apart.", "search": "The learned potential PET-MAD began 18 scans and 40 guesses with the bonds half made, and refined the lowest, which it also tried at 24 other places. Another learned potential climbed from 32 copies of the lowest tops. DFT tried 4 of the lowest paths, and a lower one may exist. Moves between sites and conformers are taken to be faster than the step. One calculator jumped between all these structures, which is the likely cause of any warning on its trajectory's energy.", "known_errors": ["Against 15 barriers of small molecules on Ru, Rh, Ir and NiAl, derived from measurements (three are those of functionals that match molecular beams, one of them RPBE), the mean absolute error was 0.41 eV (46% of the mean size) in rev-vdW-DF2, 0.50 (55%) in r²SCAN+rVV10, 0.35 (39%) in optB88-vdW and 0.16 (18%) in RPBE. On average rev-vdW-DF2 put the 7 from the gas 0.56 eV (77%) too low, the 5 splittings on the surface 0.29 eV (31%) too low and the 3 recombinations 0.28 eV (22%) too high. In rev-vdW-DF2, 29 differences between them of over 0.2 eV (0.87 on average) were 58% off, and 86% had the right sign. So rev-vdW-DF2 missed our pass mark (0.2 eV and 25%, with differences under 50% off and 85% right in sign). RPBE met it. Trends between faces are barely tested. No measured case had a halogen, a precursor or a large ligand, or was on Mo or a silicide.", "A random 162 steps were searched again on PET-MAD alone, about three times as hard and from another seed. In rev-vdW-DF2 its top was over 0.1 eV lower (about 14% of a typical barrier) in 24, and that much higher in 11. Only 10 of the lower ones were converged saddles that lead to the products, and those were at most 0.5 eV lower.", "As a test of the program alone, VASP made r²SCAN+rVV10 single points on the same structures for 1099 steps of smaller fragments without spin. Its barriers differed from our DFT code's by a mean 0.004 eV (0.6% of their mean size), and by at most 0.03."], "outcome": "The top is a saddle that was converged on DFT's forces, with a negative curvature along its mode. DFT relaxations from its two sides gave the structures before and after it. Those could stop at 0.05 eV/Å, so either may be a shelf and no true minimum.", "top_above_the_reactants_eV": {"rev-vdW-DF2": 0.97, "r²SCAN+rVV10": 1.05, "optB88-vdW": 0.98, "RPBE": 1.1, "range": "0.13 eV, 13% of their mean size (0.08 eV without RPBE)"}, "reaction_energy_eV": {"rev-vdW-DF2": -0.73, "r²SCAN+rVV10": -0.76, "optB88-vdW": -0.7, "RPBE": -0.59, "range": "0.17 eV, 24% of their mean size (0.06 eV without RPBE)", "signs": "agree"}, "rates": {"about": "By transition-state theory, at kT/h over the highest in free energy of the top and the two sides, with no tunnelling, diffusion or count of equivalent paths. Where two fragments meet, a constant is per site, and is to be multiplied by both coverages. The adsorbate's atoms vibrate harmonically on a rigid slab, with imaginary modes and those under 50 cm⁻¹ raised to that, which understates the entropy of what is loosely bound.", "°C": [200, 300, 400], "forward": {"rev-vdW-DF2_zero_point_change_to_the_top_eV": -0.17, "rev-vdW-DF2_prefactor_over_the_top_at_300_°C_per_s": "7.3e+12", "log10_rate_constant_per_s": {"rev-vdW-DF2": [4.3, 5.9, 7.0], "r²SCAN+rVV10": [3.4, 5.1, 6.4], "optB88-vdW": [4.1, 5.7, 6.9], "RPBE": [2.9, 4.7, 6.0], "range": [1.4, 1.2, 1.0], "range_without_RPBE": [0.9, 0.8, 0.6]}}, "backward": {"rev-vdW-DF2_zero_point_change_to_the_top_eV": -0.05, "rev-vdW-DF2_prefactor_over_the_top_at_300_°C_per_s": "7.1e+12", "log10_rate_constant_per_s": {"rev-vdW-DF2": [-4.8, -1.7, 0.5], "r²SCAN+rVV10": [-6.0, -2.7, -0.3], "optB88-vdW": [-4.7, -1.6, 0.6], "RPBE": [-4.8, -1.7, 0.5], "range": [1.3, 1.1, 0.9], "range_without_RPBE": [1.3, 1.1, 0.9]}}}, "in_rev-vdW-DF2": {"apart": {"C2H5*": "C to 3 Ti; H to 1 Ti (×3); C to 1 Ti", "CH3CH*": "C to 3 Ti; H to 1 Ti (×2); C to 1 Ti", "H*": "H to 3 Ti"}, "along_the_path": {"before": {"eV_against_the_top_on_the_structures_mesh": -0.97, "parting_C1–H2_Å": 1.13, "bonded": "C to 3 Ti; H to 1 Ti (×3); C to 1 Ti"}, "top": {"eV_against_the_top_on_the_structures_mesh": 0.0, "parting_C1–H2_Å": 1.96, "bonded": "C to 3 Ti; H to 1 Ti (×3); C to 1 Ti"}, "after": {"eV_against_the_top_on_the_structures_mesh": -0.09, "parting_C1–H2_Å": 2.8, "bonded": "C to 3 Ti; H to 1 Ti (×3); C to 1 Ti"}}, "at_the_top": {"bonds_to_the_slab_Å": {"C1–Ti(s)": [2.14, 2.15, 2.4], "H2–Ti(s)": [1.76], "H3–Ti(s)": [2.04], "C4–Ti(s)": [2.47], "H5–Ti(s)": [2.06]}, "own_bonds_Å": {"C1–H3": 1.13, "C1–C4": 1.52, "C4–H5": 1.14, "C4–H6": 1.1, "C4–H7": 1.1}, "bader_charge_e": "not given, as its basins were doubtful", "work_function_eV": {"clean": 4.54, "with_it": 4.4}, "d_band_centre_of_the_bonded_atoms_when_clean_eV": 0.95, "moment_of_the_cell_μB": {"clean": 2.07, "with_it": 0.2}, "largest_move_of_a_slab_atom_Å": 0.19, "wavenumbers_cm-1": "553i 160 203 249 303 354 445 495 680 956 973 1016 1258 1327 1382 1504 1514 2600 2708 2953 3008", "structure_Å": "C1 0.00 0.00 1.21; H2 -1.71 0.83 1.67; H3 -0.34 -0.95 1.71; C4 0.81 0.75 2.25; H5 1.50 1.55 1.83; H6 0.16 1.34 2.92; H7 1.46 0.08 2.84; Ti(s) -0.22 -1.58 -0.22; Ti(s) -1.75 1.02 -0.08; Ti(s) 1.30 1.02 -0.15"}}, "doubts": ["Some of these results are doubtful; see the notes after them."], "notes_on_the_results": {"doubts": ["C2H5* has no spin in r²SCAN+rVV10, which would make the slab a stronger magnet. Its energy includes rev-vdW-DF2's change with spin less the clean slab's, of -0.03 eV.", "C2H5* had the program's warning on its electronic state: changed order, unconfirmed state.", "CH3CH* has no spin in r²SCAN+rVV10, which would make the slab a stronger magnet. Its energy includes rev-vdW-DF2's change with spin less the clean slab's, of -0.02 eV.", "CH3CH* had the program's warning on its electronic state: unconfirmed state.", "H* has no spin in r²SCAN+rVV10, which would make the slab a stronger magnet. Its energy includes rev-vdW-DF2's change with spin less the clean slab's, of -0.03 eV.", "H* had the program's warning on its electronic state: changed order, unconfirmed state.", "The top has no spin in r²SCAN+rVV10, which would make the slab a stronger magnet. Its energy includes rev-vdW-DF2's change with spin less the clean slab's, of -0.01 eV.", "The top had the program's warning on its electronic state: unconfirmed state."]}, "run_times": ["a search for a fragment's poses with the learned potential PET-MAD (97 atoms): 242 s on 16 vCPUs (Intel Xeon).", "a search for a step's saddles with the learned potential PET-MAD (97 atoms): 805 s on 16 vCPUs (AMD EPYC).", "rev-vdW-DF2 search for a saddle and its ends in our DFT code, with the learned potential PET-MAD choosing the steps, 2 runs (97 atoms): 1,942 to 4,150 s each on 16 vCPUs (Intel Xeon).", "rev-vdW-DF2 relaxation of a slab in our DFT code (90 atoms): 360 s on 16 vCPUs (AMD EPYC).", "rev-vdW-DF2 single point on a slab in our DFT code, with a search for lower electronic states, 5 runs (90 to 97 atoms): 38 to 9,352 s each on 16 vCPUs (AMD EPYC, Intel Xeon).", "r²SCAN+rVV10 single point on a slab in our DFT code, with a search for lower electronic states, 2 runs (90 to 97 atoms): 334 to 398 s each on 16 vCPUs (Intel Xeon).", "optB88-vdW single point on a slab in our DFT code, with a search for lower electronic states, 2 runs (90 to 97 atoms): 889 to 972 s each on 16 vCPUs (AMD EPYC).", "RPBE single point on a slab in our DFT code, with a search for lower electronic states, 2 runs (90 to 97 atoms): 1,175 to 1,339 s each on 16 vCPUs (AMD EPYC).", "searches for saddles and their ends with a learned potential, and not DFT (97 atoms): 26 s on one shared H100.", "rev-vdW-DF2 force constants of an adsorbate by finite differences in our DFT code, 2 runs (97 atoms): 1,139 to 2,746 s each on 16 vCPUs (Intel Xeon)."]}